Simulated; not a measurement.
{"formula": "Y2Pt5Cu2Au", "space_group": "P4/mbm", "property": "relaxed structure and formation energy", "method": {"name": "r²SCAN", "program": "our DFT code", "known_error": "On alloys and other crystals with few anions or none in our tests, it missed measured formation enthalpies by 0.05 eV per atom and volumes by 1.5% on average. Its competing phases and elements may have used any of our builds. Put on one zero, their energies agreed within 0.13 meV per atom in nine of ten, but about one magnetic run in fifty ended in another state."}, "notes": ["A learned potential took the relaxation's first steps, and DFT finished it. No distortion of lower symmetry was looked for, except any that an order of spins or orbitals brings, so the crystal may be unstable against one.", "The values with spin–orbit coupling rest on a further run, with no atom moved. All the others leave it out. In our tests on six compounds, our DFT code and VASP differed by 0.01 eV per atom on average in the coupling's effect on the formation energy.", "The hull is built from a list of measured and predicted phases of these elements, in the same method. Most of those were relaxed by a learned potential and then loosely by DFT, which in a few left the potential's cell as it was.", "In our tests the cohesive energies of 22 transition metals missed by 0.4 eV per atom on average, and a compound carries its elements' errors in proportion.", "The states at the Fermi level are averaged over about 0.1 eV.", "A label such as Pt1 counts that element's sites, in the structure's order.", "The formation energy is relative to hcp Y (ferromagnetic in r²SCAN, unlike the real metal; the moments lower that metal by about 40 meV per Y atom), fcc Pt, fcc Cu and fcc Au.", "Our list of phases has no other structure of this formula, so none was compared."], "structure": {"cell": {"a": 9.226, "c": 3.954}, "sites": [["Y", "4g", 0.1789, 0.6789, 0], ["Pt", "2c", 0, 0.5, 0.5], ["Pt", "8j", 0.0689, 0.208, 0.5], ["Cu", "4g", 0.3809, 0.8809, 0], ["Au", "2a", 0, 0, 0]], "relaxed_in": "r²SCAN", "before_relaxation": {"source": "a calculated one from the Alexandria database", "space_group": "P4/mbm", "cell": {"a": 9.317, "c": 3.991}, "sites": [["Y", "4g", 0.1784, 0.6784, 0], ["Pt", "2c", 0, 0.5, 0.5], ["Pt", "8j", 0.0691, 0.2079, 0.5], ["Cu", "4g", 0.3807, 0.8807, 0], ["Au", "2a", 0, 0, 0]]}}, "values": {"formation_energy_eV_per_atom": -0.79, "energy_above_hull_meV_per_atom": 34, "cohesive_energy_eV_per_atom": 5.58, "band_gap_eV": 0.0, "states_at_fermi_level_per_eV_per_atom": 0.41, "unenhanced_sommerfeld_coefficient_mJ_per_K2_per_mol_of_atoms": 0.96, "density_g_per_cm3": 14.58, "volume_Å3_per_atom": 16.83, "magnetic_order": "none", "formation_energy_with_spin_orbit_eV_per_atom": -0.768, "band_gap_with_spin_orbit_eV": 0.0, "states_at_fermi_level_with_spin_orbit_per_eV_per_atom": 0.44, "dimensions_of_bonding": 3, "is_polar": false, "nearest_neighbours_Å": {"Pt–Cu": 2.51, "Y–Cu": 2.64, "Pt–Au": 2.83}, "neighbours": {"Y": "3 Cu (1 at 2.64 and 2 at 2.80 Å), 10 Pt (2 at 3.06, 4 at 3.07 and 4 at 3.20 Å) and 2 Au at 3.39 Å", "Pt1": "4 Cu at 2.51 Å, 4 Pt at 2.77 Å and 4 Y at 3.06 Å", "Pt2": "2 Cu at 2.58 Å, 4 Pt (1 at 2.77, 2 at 2.86 and 1 at 2.91 Å), 2 Au at 2.83 Å and 4 Y (2 at 3.07 and 2 at 3.20 Å)", "Cu": "6 Pt (2 at 2.51 and 4 at 2.58 Å) and 3 Y (1 at 2.64 and 2 at 2.80 Å)", "Au": "8 Pt at 2.83 Å and 4 Y at 3.39 Å"}, "shortest_distances_of_other_pairs_Å": {"Cu–Cu": 3.11, "Cu–Au": 3.68, "Y–Y": 3.95, "Au–Au": 3.95}, "lowest_mixture_of_other_formulas": [{"formula": "Y2Pt5Au", "space_group": "Pbam", "share_of_atoms": 0.663, "formation_energy_eV_per_atom": -1.029, "structure_is_from": "Alexandria"}, {"formula": "PtCu7", "space_group": "Fm-3m", "share_of_atoms": 0.229, "formation_energy_eV_per_atom": -0.088, "structure_is_from": "Alexandria"}, {"formula": "YPt2", "space_group": "Cmcm", "share_of_atoms": 0.086, "formation_energy_eV_per_atom": -1.216, "structure_is_from": "our own calculations"}, {"formula": "YAu3", "space_group": "Pmmn", "share_of_atoms": 0.023, "formation_energy_eV_per_atom": -0.759, "structure_is_from": "the Materials Project"}], "energy_above_that_mixture_meV_per_atom": 34}, "notes_on_the_results": {"notes": ["The YPt₂ in the mixture lies 45 meV per atom below a measured form, which is in space group Fd-3m (COD 2310882).", "No lower state came from starting with parallel spins."]}, "run_times": {"relaxation_and_ground_state": ["The learned potential PET-MAD, first guess at the structure, which DFT may not use (20 atoms): 10 s on 4 vCPUs (Intel Xeon).", "Our DFT code, r²SCAN single point, 4 runs (20 atoms): from 8 s (90 k-points, light settings) to 16 s (90 k-points, spin-polarised, light settings) on 4 vCPUs (AMD EPYC), summing to 53 s.", "Our DFT code, r²SCAN single point (20 atoms, 256 k-points): 16 s on 16 vCPUs (Intel Xeon).", "Our DFT code, r²SCAN relaxation, 2 runs (20 atoms): 19 s (256 k-points, 4 steps) and 21 s (108 k-points, 5 steps) on 16 vCPUs (Intel Xeon).", "Our DFT code, r²SCAN single point with band energies (20 atoms, 126 k-points, bands at 96 k-points): 21 s on 16 vCPUs (Intel Xeon).", "Our DFT code, r²SCAN single point with density of states (20 atoms, 64 k-points, 512-point k-mesh for the density of states): 18 s on 16 vCPUs (Intel Xeon).", "Our DFT code, r²SCAN+SOC single point with density of states (20 atoms, 64 k-points, 512-point k-mesh for the density of states): 95 s on 16 vCPUs (Intel Xeon).", "Together these used 55 vCPU-minutes."]}}